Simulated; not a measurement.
{"formula": "ErCuSb2", "space_group": "P4/nmm", "property": "Bader charges", "method": {"name": "r²SCAN, with Bader's analysis of the density", "program": "our DFT code", "known_error": "In our tests on ten compounds of lanthanides with 4f in the core, our DFT code's charge on the lanthanide was 0.03 to 0.08 e higher than VASP's, and no other element's differed by more."}, "notes": ["Sites are numbered by element in the order of the structure's list, and are given only where an element's atoms differ by 0.05 e or more.", "A Bader charge is not an oxidation state: in a salt it's usually smaller, and in an alloy it also counts how the atoms share the space.", "Our own script averages the atoms' charges, and gives any maximum of the density on a bond between two like atoms of a non-metal or metalloid to those atoms.", "Electrons between the atoms, as in an electride, count as an atom's unless the density has a maximum there.", "The values leave out spin–orbit coupling.", "The remaining notes are on the crystal's structure and ground state.", "Er is calculated as trivalent, with its 4f electrons held in the core, so their moment and levels are left out. Its PAW file is pslibrary's, regenerated with an added f projector that was set by agreement with VASP.", "The ground state's values with spin–orbit coupling are our DFT code's without it, plus the changes that VASP finds in r²SCAN, since our DFT code can't add it with our PAW files that hold 4f electrons in the core."], "values": {"mean_charges_e": {"Er": 1.61, "Cu": -0.11, "Sb": -0.75}, "charges_of_unlike_sites_e": {"Sb1": -0.58, "Sb2": -0.93}, "mean_basin_volumes_Å3": {"Er": 16.7, "Cu": 14.9, "Sb": 28.9}}, "structure": {"origin_choice": 2, "cell": {"a": 4.236, "c": 9.958}, "sites": [["Er", "2c", 0.25, 0.25, 0.2519], ["Cu", "2a", 0.75, 0.25, 0], ["Sb", "2b", 0.75, 0.25, 0.5], ["Sb", "2c", 0.25, 0.25, 0.8394]], "relaxed_in": "r²SCAN", "starting_structure": "a calculated one from the Materials Project"}, "ground_state": {"method": "r²SCAN", "program": "our DFT code", "energy_above_hull_meV_per_atom": 9, "magnetic_order_without_4f_moments": "none"}, "notes_on_the_results": {"notes": ["The remaining notes are on the crystal's structure and ground state.", "An estimate puts this formula's other structure higher. It rests on a stored DFT result in VASP's r²SCAN, shifted by a fit to the scale of our DFT code's r²SCAN. Only the shift depends on a structure that a learned potential relaxed."]}, "run_times": {"this_property": ["Our DFT code, r²SCAN single point with Bader charges (8 atoms, 486 k-points): 30 s on 4 vCPUs (AMD EPYC)."]}}